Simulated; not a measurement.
{"subject": "Segregation of Ti in place of Co to the Σ9 (221)[1-10] symmetric tilt boundary of CoSi2 (fluorite)", "series": ["Guests in place of Co at the Σ9 (221)[1-10] symmetric tilt boundary of CoSi2 (fluorite), in which the guest changes", "Ti in place of Co at the grain boundaries of CoSi2 (fluorite), in which the boundary changes"], "method": "Plane-wave PAW r²SCAN in our DFT code, at a cutoff of 510 eV, with no spin–orbit coupling, zero-point energy or entropy. The periodic cell has 252 sites and one guest for every 1.27 nm² of the boundary, 11.3 Å from its images. Its size is fixed, and its second boundary, whose atoms are held, is 12.5 Å away. The learned potential PET-MAD proposed forms at the boundary from 35 starts. r²SCAN relaxed 4 of those forms, mostly the likeliest to be lowest. The perfect crystal, in a cell of 96 sites, was searched likewise. Throughout, the perfect crystal included, the guest replaces one Co atom. It may prefer another sort of site, which isn't compared here. A guest beside a vacancy wasn't tried, and a large one may lie lower there. Relaxations ran to 0.015 eV/Å, looser than the program's default, on 4 k-points with a Gaussian smearing of 0.25 eV. Each energy is a single point on 20 k-points, at a smearing of 0.15 eV, with a search for lower electronic states, extrapolated to no smearing. In those the program solves a few k-points and interpolates to the rest, which isn't its default, and the search's trials take a coarser mesh. The other cells' meshes are about as dense. The other methods are such single points on r²SCAN's lowest structures, scaled to their own volume of CoSi2: PBEsol (390 eV, lengths × 0.9993) and RPBE (390 eV, lengths × 1.0144). Neighbours are an element's atoms up to 1.25 times as far as its nearest. A Bader charge is left out where the program warned that the basins are ill-defined. A segregation energy is a form's energy less that of the guest's lowest form in the perfect crystal, so a negative one means that the boundary binds it. The perfect crystal's lowest form was also relaxed in r²SCAN in a cell of 324 sites. That changes its lowest energy by -0.12 eV in r²SCAN, and the segregation energies count from there. PBEsol and RPBE take r²SCAN's change. Whether the guest would dissolve or precipitate isn't tested.", "known_errors": "In our tests on 6 cases in conducting compounds, twice the area moved the lowest segregation energy by 0.03 eV on average (3% of the mean size, and at most 0.05 eV), and the change in the work of separation by 0.02 eV on average (2% of the mean size, and at most 0.03 eV). Harder searches on other potentials found a form over 0.05 eV lower, in the bulk or at the boundary, in 1 of 20 random cases, and on the faces in 1 of 20. The wider cells were of NiAl, RuAl and TiN, the searches were in those, ZrN and TaN, and neither had a silicide or an antisite. ", "lab_check": "Too few measurements could be compared to pass or fail our segregation energies in conducting compounds. Against the only one, a loosely measured free energy in NiAl, r²SCAN bound the guest too strongly, by 438% of the measured size.", "clean_boundary": {"method": "r²SCAN", "crystal": "fluorite", "sigma": 9, "disorientation_deg": 38.94, "energy_J_m2": 0.974, "excess_volume_A": 0.09, "work_of_separation_J_m2": 2.75, "roomiest_hole_radius_A": 2.41, "roomiest_hole_radius_in_the_bulk_A": 2.3, "repeat_in_coincidence_cells": 1, "found_by": "A search of 718 trials on interatomic potentials, ranked by the learned PET-MAD, varied the grains' slide, the boundary's number of atoms and its repeat, at the crystal's composition. r²SCAN relaxed the lowest candidates, and this is the lowest of those that ended soundly, or the simplest that ties with it. Another form lies within 3% of its energy."}, "in_the_perfect_crystal": [{"form": "off its site, with one Co site left empty 2.7 Å away", "r²SCAN": {"site_without_the_guest": {"neighbours": "8 Si at a mean 2.30 Å", "Voronoi_volume_A3": 10.6}, "guest_off_that_site_A": 2.69, "guest_to_neighbours_A": {"Si": [2.46, 2.46, 2.46, 2.46, 2.47, 2.47, 2.47, 2.47], "Co": [2.58, 2.6, 2.61, 2.61, 2.61]}, "guest_Voronoi_volume_A3": 11.0, "largest_move_of_the_host_A": 0.18, "guest_Bader_charge_e": 1.24}}], "at_the_boundary": [{"form": "off its site, 0.8 Å from the plane, with one Co site left empty 2.9 Å away", "such_places_per_nm2": 4.72, "r²SCAN": {"site_without_the_guest": {"neighbours": "7 Si at a mean 2.25 Å and 1 Co at a mean 2.78 Å", "Voronoi_volume_A3": 10.7}, "guest_off_that_site_A": 2.93, "guest_to_neighbours_A": {"Si": [2.52, 2.53, 2.54, 2.58, 2.6, 2.61, 2.65, 2.8, 2.83, 3.03], "Co": [2.68, 2.82, 2.86, 2.88, 2.99, 3.0]}, "guest_Voronoi_volume_A3": 13.1, "largest_move_of_the_host_A": 0.74, "guest_Bader_charge_e": 1.34, "segregation_energy_eV": -2.04}}, {"form": "off its site, 0.8 Å from the plane, with one Co site left empty 2.9 Å away", "such_places_per_nm2": 4.72, "r²SCAN": {"site_without_the_guest": {"neighbours": "8 Si at a mean 2.31 Å", "Voronoi_volume_A3": 10.7}, "guest_off_that_site_A": 2.91, "guest_to_neighbours_A": {"Si": [2.51, 2.54, 2.54, 2.57, 2.6, 2.64, 2.64, 2.84, 2.85, 2.99], "Co": [2.66, 2.83, 2.85, 2.85, 3.01, 3.1]}, "guest_Voronoi_volume_A3": 13.1, "largest_move_of_the_host_A": 0.27, "guest_Bader_charge_e": 1.32, "segregation_energy_eV": -1.62}}, {"form": "off its site, 0.8 Å from the plane, with one Co site (the roomiest) left empty 2.5 Å away", "such_places_per_nm2": 4.72, "r²SCAN": {"site_without_the_guest": {"neighbours": "7 Si at a mean 2.33 Å and 1 Co at a mean 2.78 Å", "Voronoi_volume_A3": 12.0}, "guest_off_that_site_A": 2.46, "guest_to_neighbours_A": {"Si": [2.51, 2.51, 2.57, 2.57, 2.62, 2.64, 2.64, 2.8, 2.85, 3.01], "Co": [2.88, 2.88, 2.92, 3.0, 3.02, 3.02]}, "guest_Voronoi_volume_A3": 13.7, "largest_move_of_the_host_A": 0.25, "guest_Bader_charge_e": 1.34, "segregation_energy_eV": -1.53}}, {"form": "off its site, 2.2 Å from the plane, with one Co site (the tightest) left empty 2.5 Å away", "such_places_per_nm2": 4.72, "r²SCAN": {"site_without_the_guest": {"neighbours": "8 Si at a mean 2.30 Å", "Voronoi_volume_A3": 10.5}, "guest_off_that_site_A": 2.52, "guest_to_neighbours_A": {"Si": [2.45, 2.46, 2.46, 2.47, 2.48, 2.48, 2.52, 2.67], "Co": [2.5, 2.5, 2.66, 2.67, 2.67]}, "guest_Voronoi_volume_A3": 11.5, "largest_move_of_the_host_A": 0.37, "segregation_energy_eV": 0.06}}], "lowest_form": {"segregation_energy_eV": {"r²SCAN": -2.04, "PBEsol": -2.19, "RPBE": -1.96}, "agreement": "The methods agree on the sign. In r²SCAN, PBEsol and RPBE the boundary binds the guest. They span 0.23 eV, or 11% of the largest.", "second_code": "On the same structures and the relaxations' k-points, VASP's r²SCAN differs from our DFT code's by -0.005 eV, or 0.2% of the value."}, "cohesion": {"method": "The cell is parted at the weakest cut that was found for the clean boundary (others may be as weak) by 13 Å of vacuum, with a dipole correction, and relaxed. The change in the work of separation is the guest's energy on the faces less that in its lowest form at the boundary (Rice and Wang's measure), so a positive one strengthens it and a negative one embrittles it. This is ideal brittle parting, with no plasticity, and it matters only as far as the guest gathers there. r²SCAN relaxed 3 of the potential's forms on the faces.", "lab_check": "Too few measurements could be compared to pass or fail our changes to cohesion in conducting compounds. r²SCAN had the right sign for 0 of 2 guests that mechanical tests find to strengthen NiAl's boundaries, or for 2 of 2 with the guest left where the cut finds it. No other compound was checked.", "with_the_guest_in_its_lowest_form_on_or_just_under_either_face": {"form": "0.8 Å beneath the outermost plane of a face that ends in Co and Si, though open to the vacuum, with one Co site left empty 2.5 Å away", "r²SCAN": {"site_without_the_guest": {"neighbours": "6 Si at a mean 2.29 Å"}, "guest_off_that_site_A": 2.52, "guest_to_neighbours_A": {"Si": [2.43, 2.43, 2.48, 2.48, 2.55, 2.65], "Co": [2.66, 2.82, 2.82]}, "largest_move_of_the_host_A": 0.36, "guest_Bader_charge_e": 1.28, "change_in_work_function_eV": -0.2, "segregation_energy_eV": -1.63}}, "with_the_guest_left_where_that_cut_finds_it": "the same form"}, "structure": {"about": "The lowest form at the boundary, relaxed in r²SCAN, in Å, from the guest outwards. The boundary is normal to z.", "cell": [[11.276, 0.0, 0.0], [0.0, 11.276, 0.0], [0.0, 0.0, 24.979]], "atoms": "Ti 0.00 0.00 0.00; Si -1.91 1.02 -1.28; Si 1.92 1.01 -1.29; Si 0.04 -1.79 1.80; Si 1.97 -1.67 0.05; Si -1.99 -1.68 0.03; Si -1.91 1.44 1.04; Si 1.98 1.43 1.02; Co 0.02 2.24 -1.48; Si 0.04 0.77 2.70; Co -1.78 -0.52 2.13; Si 0.01 0.28 -2.81; Co 0.04 2.56 1.26; Co 1.86 -0.50 2.13; Co -1.80 -1.02 -2.16; Co 1.81 -1.05 -2.15; Si -0.01 -2.32 -1.94; Si 1.20 -3.86 0.71; Si 0.06 4.15 -0.25; Si -1.89 3.45 -1.95; Si 1.91 3.51 -1.90; Si -1.77 -4.08 0.61; Si -3.73 -1.63 1.95; Si 3.78 -1.68 1.91; Co 3.76 2.18 -1.40; Co -3.79 2.14 -1.41; Si 0.01 2.77 -3.70; Si -1.82 -2.39 3.52; Si -1.84 3.94 1.59; Si 3.75 0.20 -2.74; Si -3.73 0.74 2.66; Co 0.05 -3.73 2.79; Si -3.78 0.18 -2.73; Si 1.90 3.94 1.63; Si 1.91 -2.39 3.53; Si 3.77 0.75 2.67; Si 0.04 3.24 3.46; Si 3.72 -2.34 -1.82; Si -1.84 0.13 4.39; Co -3.74 2.63 1.37; Si -3.76 -2.28 -1.88; Si 1.90 0.12 4.40; Co 3.53 -3.24 0.35; Co 3.79 2.63 1.37; Co -3.77 -2.99 0.26; Si -0.03 -4.77 -1.07; Si -1.87 -0.43 -4.51; Si 1.88 -0.44 -4.51; Si -1.88 -2.88 -3.67; Co 0.01 0.83 -4.97; Si 1.90 -2.88 -3.67; Co 0.03 1.39 4.85; Co 0.01 -4.15 -3.21; Si -3.73 4.10 -0.25; Si 3.75 4.12 -0.22; Co -1.84 5.28 -0.53; Co 1.91 5.47 -0.32; Si 5.62 0.89 -1.20; Si 5.57 -1.71 0.04; Si -5.61 1.43 1.06; Si -3.77 2.73 -3.66; Si 3.77 2.74 -3.66; Si -1.88 -4.92 2.78; Si 2.01 -4.96 2.64; Co -3.72 -3.65 2.99; Si 0.03 -3.03 5.20; Co 1.89 4.03 -4.08; Co -1.89 4.00 -4.12; Co -5.63 -0.51 2.17; Si -3.73 3.24 3.52; Co 3.80 -3.66 3.02; Si 1.89 2.11 -5.40; Si -1.89 2.09 -5.41; Si 3.79 3.24 3.53; Co 5.59 -1.08 -2.21; Si -1.86 2.64 5.29; Co -1.84 4.48 3.88; Si -3.76 -4.82 -1.06; Si 0.02 -0.49 6.19; Si 1.90 2.64 5.29; Co -1.84 -1.77 5.68; Co 1.91 4.49 3.88; Co -3.76 0.80 -4.93; Co 3.75 0.81 -4.93; Co 1.89 -1.77 5.69; Co -3.72 1.36 4.85; Si 3.82 -4.85 -1.14; Co 3.77 1.37 4.86; Si 1.89 -5.37 -2.77; Si -1.89 -5.40 -2.82; Si 0.00 -1.02 -6.33; Co -3.75 -4.14 -3.24; Si 0.01 -3.54 -5.43; Co 3.77 -4.15 -3.26; Co -1.87 -2.28 -5.89; Co 1.88 -2.28 -5.90; Si -5.64 3.39 -1.96; Si 0.00 5.25 -4.59; Si 5.61 -4.16 0.61; Si 0.05 -5.53 4.35; Si -5.61 3.97 1.60; Si -5.61 -2.36 3.57; Si -3.73 -3.02 5.25; Si -5.62 0.13 4.42; Si 3.79 -3.02 5.26; Si 5.63 -0.45 -4.51; Si -3.72 -0.50 6.19; Si 3.77 -0.50 6.20; Si -5.64 -2.90 -3.68; Si 0.02 2.03 7.05; Si 0.00 1.44 -7.19; Si -3.76 -1.03 -6.32; Si 3.76 -1.03 -6.32; Si -3.75 -3.54 -5.46; Si 3.76 -3.54 -5.46; Co -5.62 5.22 -0.56; Si -3.76 5.25 -4.60; Si 3.77 5.25 -4.60; Si -5.60 -4.89 2.83; Si -3.73 -5.53 4.40; Si 3.78 -5.53 4.41; Si 1.89 4.61 -6.31; Co -5.64 3.99 -4.13; Si -1.88 4.61 -6.33; Si 5.64 2.07 -5.40; Si -1.85 -3.63 7.03; Si 1.90 -3.63 7.03; Si -5.61 2.62 5.30; Co 0.02 -4.89 6.54; Co -5.61 4.48 3.91; Si -1.86 -1.10 7.90; Si -1.85 5.12 6.13; Si 1.89 -1.09 7.90; Co -5.61 -1.75 5.73; Si 1.90 5.12 6.13; Si -3.76 1.43 -7.17; Si 3.76 1.43 -7.17; Si -3.74 2.02 7.05; Si 3.78 2.02 7.06; Co 1.88 2.71 -7.60; Si -5.61 -5.41 -2.82; Co -1.88 2.70 -7.61; Co 0.02 0.17 8.41; Co -1.86 3.28 7.52; Co 1.90 3.28 7.52; Co -5.63 -2.29 -5.91; Si -1.87 -1.69 -8.10; Si 1.88 -1.69 -8.10; Si -1.88 -4.15 -7.27; Si 1.88 -4.16 -7.27; Co 0.00 -0.43 -8.58; Co 0.00 -5.40 -6.80; Si 0.00 3.95 -8.06; Co -3.73 -4.89 6.58; Co 3.78 -4.89 6.59; Si 0.02 4.55 7.93; Si 1.88 0.82 -8.93; Si -1.88 0.82 -8.93; Si -1.86 1.42 8.88; Si 1.89 1.42 8.88; Co -3.73 0.17 8.41; Co 3.77 0.17 8.41; Co -3.75 -0.44 -8.57; Co 3.76 -0.44 -8.57; Co -3.76 -5.40 -6.81; Co 3.76 -5.41 -6.81; Si -5.63 4.61 -6.33; Si -5.61 -3.64 7.04; Si -3.76 3.94 -8.07; Si 3.76 3.94 -8.07; Si 0.01 -4.24 8.77; Si -5.62 -1.09 7.92; Si -5.61 5.12 6.15; Si 0.01 -1.73 9.68; Co -5.64 2.70 -7.60; Co -1.86 -2.97 9.22; Co 1.89 -2.97 9.22; Si -3.74 4.54 7.94; Si 3.78 4.54 7.95; Co -5.62 3.27 7.52; Si 0.01 -2.31 -9.69; Si -5.63 -1.69 -8.11; Si -5.64 -4.16 -7.27; Si 0.01 -4.86 -8.97; Co -1.87 -3.57 -9.58; Co 1.89 -3.57 -9.58; Si -3.74 -4.24 8.79; Si 3.77 -4.24 8.80; Si -1.87 3.28 -9.81; Si 1.88 3.28 -9.81; Si -3.74 -1.74 9.68; Si 3.77 -1.74 9.68; Si -5.63 0.81 -8.93; Si 0.01 0.76 10.57; Si -5.62 1.41 8.88; Si -1.87 3.91 9.71; Si 1.89 3.92 9.71; Si -3.75 -2.31 -9.69; Si 3.76 -2.31 -9.69; Si 0.01 0.08 -10.87; Si -3.75 -4.86 -8.98; Si 3.76 -4.86 -8.98; Co -5.62 -2.97 9.23; Si -3.75 0.76 10.57; Si 3.77 0.76 10.57; Co 0.01 4.52 -10.33; Co -1.87 1.41 -11.09; Co 1.88 1.41 -11.09; Co 0.01 5.19 10.18; Si -3.75 0.08 -10.87; Si 3.76 0.08 -10.87; Co -1.87 2.06 11.18; Co 1.89 2.06 11.18; Co -5.63 -3.57 -9.59; Si 0.01 2.58 -11.44; Si -1.87 -4.85 10.55; Si 1.89 -4.85 10.55; Si -5.63 3.28 -9.81; Si 0.01 3.33 11.30; Si -1.87 -2.36 11.42; Si 1.88 -2.36 11.42; Co -3.75 4.52 -10.33; Si -5.63 3.91 9.71; Co 3.76 4.52 -10.33; Co 0.01 -1.12 11.94; Co -3.75 5.18 10.18; Co 3.77 5.18 10.18; Si -1.87 -5.61 -10.61; Si 1.88 -5.61 -10.61; Si 0.01 -3.06 -11.93; Si -3.75 2.58 -11.44; Si 3.76 2.58 -11.44; Si -1.87 0.03 12.22; Si -3.75 3.33 11.30; Si 1.88 0.03 12.22; Si 3.76 3.33 11.30; Co -5.63 1.41 -11.09; Co -3.75 -1.12 11.94; Co 3.76 -1.12 11.94; Co -5.63 2.06 11.18; Si -3.75 -3.06 -11.93; Si 3.76 -3.06 -11.93; Si -5.63 -4.85 10.55; Si -5.63 -2.36 11.42; Co -1.87 -4.23 -12.28; Co 1.88 -4.23 -12.28; Si -5.63 -5.61 -10.61; Si -5.63 0.03 12.22; Si 0.01 -5.56 12.48; Co -5.63 -4.23 -12.28; Si -3.75 -5.56 12.48; Si 3.76 -5.56 12.48"}, "run_times": ["relaxations with the learned potential PET-MAD, which propose the guest's sites, 3 runs (96 to 252 atoms): 139 to 502 s each on 16 vCPUs (AMD EPYC).", "r²SCAN relaxation in our DFT code, 3 runs (96 atoms): 70 to 140 s each on 8 vCPUs (AMD EPYC, Intel Xeon).", "r²SCAN single point, with a search for lower electronic states, in our DFT code, 4 runs (96 atoms): 340 to 1,983 s each on 8 vCPUs (AMD EPYC, Intel Xeon).", "PBEsol stresses of the perfect crystal, for its lattice, in our DFT code (3 atoms): 6 s on 16 vCPUs (AMD EPYC).", "PBEsol single point, with a search for lower electronic states, in our DFT code, 2 runs (96 atoms): 176 to 219 s each on 8 vCPUs (AMD EPYC, Intel Xeon).", "RPBE stresses of the perfect crystal, for its lattice, in our DFT code (3 atoms): 6 s on 16 vCPUs (AMD EPYC).", "RPBE single point, with a search for lower electronic states, in our DFT code, 2 runs (96 atoms): 163 to 390 s each on 8 vCPUs (AMD EPYC, Intel Xeon).", "r²SCAN relaxation in our DFT code (252 atoms): 13 s on one H200.", "r²SCAN relaxation in our DFT code, 10 runs (252 atoms): 343 to 691 s each on 16 vCPUs (AMD EPYC, AMD EPYC 9755, Intel Xeon, Intel Xeon 6975P-C).", "r²SCAN single point, with a search for lower electronic states, in our DFT code, 2 runs (252 atoms): 66 to 96 s each on one H200.", "r²SCAN single point, with a search for lower electronic states, in our DFT code, 4 runs (252 atoms): 744 to 937 s each on 32 vCPUs (AMD EPYC, Intel Xeon).", "PBEsol single point, with a search for lower electronic states, in our DFT code (252 atoms): 729 s on 16 vCPUs (AMD EPYC).", "PBEsol single point, with a search for lower electronic states, in our DFT code, 2 runs (252 atoms): 31 to 41 s each on one H200.", "RPBE single point, with a search for lower electronic states, in our DFT code, in which at least one calculation stopped for want of memory: 147 s on 16 vCPUs (AMD EPYC).", "RPBE single point, with a search for lower electronic states, in our DFT code (252 atoms): 529 s on 32 vCPUs (AMD EPYC).", "RPBE single point, with a search for lower electronic states, in our DFT code, 2 runs (252 atoms): 40 to 48 s each on one H200.", "r²SCAN single point, with a search for lower electronic states, in our DFT code, in which at least one calculation stopped for want of memory: 248 s on 32 vCPUs (Intel Xeon).", "r²SCAN single point, with a search for lower electronic states, in our DFT code, 3 runs (252 to 324 atoms): 81 to 111 s each on one H100.", "PBEsol single point, with a search for lower electronic states, in our DFT code (252 atoms): 52 s on one H100.", "RPBE single point, with a search for lower electronic states, in our DFT code (252 atoms): 54 s on one H100.", "r²SCAN relaxation in our DFT code (324 atoms): 19 s on one H100."]}